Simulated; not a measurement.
{"formula": "NaAlSiO4", "space_group": "P2_13", "property": "dielectric response", "method": {"name": "r²SCAN perturbation theory, at 0 K", "program": "dft", "known_error": "In our tests against measurements, in r²SCAN, electronic permittivities of main-group and closed-shell compounds were typically 4% too high (65 crystals), and static ones under 20 were 4% off (85, mostly measured at room temperature)."}, "notes": ["The indices and the reflectance, at normal incidence, hold well below the gap and above the vibrations, and the polarisability is by Clausius and Mossotti's relation.", "Tensors have x along a and y in the plane of a and b, and a Born tensor is that of the atom at its site's listed position, with a row for each direction of the field. An element's sites are numbered in the structure's order.", "The listed frequencies are harmonic, at Γ and transverse, with each degenerate set given once, and a negative one is imaginary. Stability away from Γ wasn't calculated.", "The static permittivity is for a cell that keeps its shape, so it leaves out any part from a piezoelectric strain.", "The remaining notes are on the crystal's structure and ground state.", "A real form can lie above another if it is made at high pressure or temperature. DFT can also misrank two forms, as r²SCAN puts rutile above anatase, and hcp Co above bcc.", "The gap in r²SCAN is typically 20 to 30% too narrow, by our tests."], "caution": "Some of these results are doubtful; see the notes after them.", "values": {"static_permittivity": 6.27, "electronic_permittivity": 2.22, "ionic_permittivity": 4.05, "refractive_index": 1.49, "principal_refractive_indices": [1.491, 1.491, 1.491], "birefringence": 0.0, "reflectance_below_the_gap": 0.039, "electronic_polarisability_Å3_per_formula_unit": 6.82, "static_permittivity_tensor": [[6.27, 0, 0], [0, 6.27, 0], [0, 0, 6.27]], "electronic_permittivity_tensor": [[2.22, 0, 0], [0, 2.22, 0], [0, 0, 2.22]], "born_charges_e": [{"site": "Na", "mean": 1.07}, {"site": "Al", "mean": 2.68, "tensor": [[2.68, -0.11, 0.09], [0.09, 2.68, -0.11], [-0.11, 0.09, 2.68]]}, {"site": "Si", "mean": 2.99, "tensor": [[2.99, -0.02, 0.22], [0.22, 2.99, -0.02], [-0.02, 0.22, 2.99]]}, {"site": "O1", "mean": -1.71, "tensor": [[-1.71, -0.54, -0.59], [-0.59, -1.71, -0.54], [-0.54, -0.59, -1.71]]}, {"site": "O2", "mean": -1.68, "tensor": [[-1.6, 0.28, 0.45], [0.28, -1.52, -0.56], [0.42, -0.49, -1.92]]}], "infrared_active_frequencies_cm-1": [55, 89, 102, 181, 199, 240, 261, 305, 352, 379, 394, 473, 552, 575, 684, 705, 973, 996, 1046, 1129], "permittivity_that_each_adds": [0.59, 1.29, 0.1, 0.46, 0.01, 0.17, 0.01, 0.03, 0.21, 0.0, 0.04, 0.48, 0.07, 0.04, 0.05, 0.03, 0.24, 0.17, 0.01, 0.06], "other_optical_frequencies_cm-1": [-30, 78, 188, 225, 259, 280, 337, 416, 458, 681, 702, 972, 996, 1077], "highest_polar_longitudinal_frequency_cm-1": 1163}, "measured": ["Measured on NaAlSiO4 (nephelite, P63): refractive index 1.537 (at 589 nm, single value).", "Measured on NaAlSiO4 (nepheline, P63): refractive index 1.542 (at 589 nm).", "Measured on NaAlSiO4 (nepheline, P63): size of the birefringence 0.005 (single crystal, at 589 nm).", "Measured on NaAlSiO4 (carnegieite): size of the birefringence 0.004 (single crystal, at 589 nm).", "Measured on NaAlSiO4 (nepheline, P63): static permittivity 6.82 (natural mineral).", "Measured on NaAlSiO4 (nepheline, P63): static permittivity 6.2 (at 50 Hz)."], "structure": {"cell": {"a": 7.335}, "sites": [["Na", "4a", 0.2732, 0.2732, 0.2732], ["Al", "4a", 0.7843, 0.7843, 0.7843], ["Si", "4a", 0.5226, 0.5226, 0.5226], ["O", "4a", 0.6486, 0.6486, 0.6486], ["O", "12b", 0.0277, 0.372, 0.8343]], "relaxed_in": "r²SCAN", "starting_structure": "a calculated one from the Materials Project"}, "ground_state": {"method": "r²SCAN", "program": "dft", "energy_above_hull_meV_per_atom": 18, "magnetic_order": "none"}, "notes_on_the_results": {"notes": ["Of the 4.05 that the ions add to the mean permittivity, 1.29 comes from the vibration at 89 cm⁻¹ (kinetic energy 63% Na and 29% O), 0.59 from that at 55 cm⁻¹ (52% O and 43% Na) and 0.48 from that at 473 cm⁻¹ (67% O, 20% Al and 11% Si).", "The lowest optical vibration's kinetic energy is 80% O and 11% Si, and the highest one's 75% O and 22% Si.", "The lowest frequency is too near zero to tell whether the crystal would distort, since for such a vibration a real one under 31 cm⁻¹ can't be told from an imaginary one.", "By site, the lowest vibration's kinetic energy is 45% O2, 35% O1 and 11% Si.", "The remaining notes are on the crystal's structure and ground state.", "The crystal lies 18 meV per atom above another structure of this formula, a measured one (COD 2100988) in space group Pca2_1."]}, "run_times": {"this_property": ["r²SCAN DFPT Γ-point phonons, permittivity and Born charges with their ground state (28 atoms, 3×3×3 k-mesh, further k-points of its own for the field's response): 30 s on 16 vCPUs (AMD EPYC)."]}}